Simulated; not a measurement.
{"formula": "KMnSb", "space_group": "P4/nmm", "property": "lattice thermal conductivity", "of": {"temperature_K": 300}, "method": {"name": "the phonons' Boltzmann equation with three-phonon, four-phonon and isotope scattering but none by spins, and wave-like tunnelling between branches, on forces from r²SCAN+rVV10", "program": "The DFT code, phono3py 4.13 and FourPhonon 1.3, with our own scripts for the force constants", "known_error": "In our test of r²SCAN near 300 K on 44 crystals that are bonded in three dimensions, it lay typically 13% above single crystals' measured values and 50% above polycrystals', and one in ten was off by a factor of 2. None of those was a metal or a magnet, or held hydrogen."}, "notes": ["The conductivity is a mean over directions, for the perfect lattice as it is at 0 K, whether or not that survives to this temperature.", "The force constants were fitted to the forces in 108 randomly displaced supercells, with Born charges found by perturbation theory with PBEsol+U, on the crystal as relaxed in that, with a U of 3.9 eV on Mn.", "The forces are those of the antiferromagnetic state that was calculated, at 0 K. Heat that the spins carry is left out, and so is their scattering of phonons. That scattering would lower the lattice's part, above all where the spins are disordered. In our test at 300 K, MnF₂, MnO and MnTe, and NiO and Fe₂O₃ with a U, came out at 0.7 to 1.4 times their measured conductivities, but Cr₂O₃ at 3.4 times.", "The strongest bonds set the cubic forces' share, which says little of a loosely held atom.", "The carriers' medians are weighted by the heat that each mode carries, and that of the free path needn't be the product of the other two. These medians follow whichever modes still carry the heat, so more scattering can raise them.", "The carriers' speed along a direction is only its part that way, and the figures that name no direction are of the mean.", "Branches are counted from the lowest at each wavevector.", "The phonons' mesh has 2,025 wavevectors, and a listed mode's share of the heat is that of all its equivalent wavevectors together. The modes nearest Γ also stand for the longer waves that the mesh misses, so their shares, and those of the lowest frequencies, depend on the mesh.", "Tunnelling between branches is in the conductivity, and is left out of the shares of the heat and of the medians.", "The grains' walls are taken to scatter every phonon. The values by axis within one grain include tunnelling.", "The heat capacity and the diffusivity too are the vibrations' alone.", "Wavevectors q are in the reciprocal axes of the conventional cell.", "The values leave out spin–orbit coupling.", "The remaining notes are on the crystal's structure and ground state.", "Without a U, the gap in r²SCAN+rVV10 of a compound with moments on an open d shell can be several times too narrow.", "With spin–orbit coupling a gap in r²SCAN+rVV10 is usually too narrow, so it needn't be nearer the real one than the gap without.", "r²SCAN+rVV10 can choose the wrong magnetic order, or give one to a crystal that really has none."], "caution": "Some of these results are doubtful; see the notes after them.", "values": {"conductivity_W_per_m_K": 3.6, "conductivity_by_axis_W_per_m_K": {"a": 4.5, "b": 4.5, "c": 1.6}, "isotopically_pure_conductivity_W_per_m_K": 3.6, "conductivity_in_100_nm_grains_W_per_m_K": 2.4, "conductivity_by_axis_within_one_100_nm_grain_W_per_m_K": {"a": 3.1, "b": 3.1, "c": 0.94}, "frequency_below_which_heat_is_carried_in_100_nm_grains_cm-1": {"50%": 54, "90%": 117}, "percent_of_heat_by_the_lowest_three_branches_in_100_nm_grains": 69, "lattice_thermal_diffusivity_mm2_per_s": 2.6, "isochoric_heat_capacity_MJ_per_m3_K": 1.39, "heat_carriers": {"median_free_path_nm": 30, "median_speed_km_per_s": 1.8, "median_lifetime_ps": 14, "percent_of_heat_capacity_that_carries_half_the_heat": 1.9}, "heat_carriers_along_the_best_direction": {"median_speed_km_per_s": 1.5, "median_lifetime_ps": 14, "percent_of_heat_capacity_that_carries_half_the_heat": 1.4}, "heat_carriers_along_the_worst_direction": {"median_speed_km_per_s": 1.1, "median_lifetime_ps": 26, "percent_of_heat_capacity_that_carries_half_the_heat": 0.32}, "frequency_below_which_heat_is_carried_cm-1": {"50%": 41, "90%": 109}, "percent_of_heat_by_frequency_cm-1": {"0 to 20": 21, "20 to 40": 26, "40 to 60": 23, "60 to 80": 11, "80 to 100": 6, "100 to 120": 7, "120 to 140": 3, "over 140": 3}, "percent_of_heat_by_branch": {"1": 27, "2": 26, "3": 26, "4": 4, "5": 5, "6": 2, "7 to 18": 11}, "modes_that_carry_the_most_heat": [{"branch": 3, "at": "q = (1/15, 0, 0)", "equivalent_wavevectors": 4, "frequency_cm-1": 19, "speed_km_per_s": 3.9, "lifetime_ps": 110, "percent_of_heat": 4.1}, {"branch": 3, "at": "q = (1/15, 0, 1/9)", "equivalent_wavevectors": 8, "frequency_cm-1": 22, "speed_km_per_s": 3.4, "lifetime_ps": 77, "percent_of_heat": 3.8}, {"branch": 1, "at": "q = (1/15, 0, 0)", "equivalent_wavevectors": 4, "frequency_cm-1": 8, "speed_km_per_s": 1.8, "lifetime_ps": 350, "percent_of_heat": 2.7}, {"branch": 2, "at": "q = (1/15, 1/15, 1/9)", "equivalent_wavevectors": 8, "frequency_cm-1": 20, "speed_km_per_s": 2.5, "lifetime_ps": 93, "percent_of_heat": 2.1}, {"branch": 3, "at": "q = (2/15, 1/15, 1/9)", "equivalent_wavevectors": 16, "frequency_cm-1": 41, "speed_km_per_s": 3.2, "lifetime_ps": 23, "percent_of_heat": 1.5}, {"branch": 1, "at": "q = (1/15, 0, 1/9)", "equivalent_wavevectors": 8, "frequency_cm-1": 13, "speed_km_per_s": 2.0, "lifetime_ps": 79, "percent_of_heat": 1.3}, {"branch": 2, "at": "q = (1/15, 1/15, 0)", "equivalent_wavevectors": 4, "frequency_cm-1": 18, "speed_km_per_s": 2.6, "lifetime_ps": 93, "percent_of_heat": 1.3}, {"branch": 2, "at": "q = (1/15, 1/15, 2/9)", "equivalent_wavevectors": 8, "frequency_cm-1": 23, "speed_km_per_s": 2.2, "lifetime_ps": 79, "percent_of_heat": 1.2}], "heat_capacity_weighted_anharmonic_linewidth_percent_of_frequency": 1.1, "cubic_forces_at_classical_thermal_displacements_percent_of_harmonic": 22, "four_phonon_percent_of_heat_carrying_phonons_scattering": 8, "tunnelling_percent_of_conductivity": 2}, "structure": {"origin_choice": 2, "cell": {"a": 4.626, "c": 8.114}, "sites": [["K", "2c", 0.25, 0.25, 0.3492], ["Mn", "2a", 0.75, 0.25, 0], ["Sb", "2c", 0.25, 0.25, 0.8073]], "relaxed_in": "r²SCAN+rVV10", "starting_structure": "a measured one from the Crystallography Open Database"}, "ground_state": {"method": "r²SCAN+rVV10", "program": "dft", "energy_above_hull_meV_per_atom": 0, "magnetic_order": "antiferromagnetic"}, "notes_on_the_results": {"notes": ["The conductivity would be 11% higher without four-phonon scattering, and 2% lower in the relaxation-time approximation.", "Our own correction for the longest sound waves, which phono3py's mesh samples poorly, gives 9% of the conductivity.", "By the fitted force constants, the lowest optical mode at Γ is 72 cm⁻¹, moving the atoms mostly perpendicular to c, with 68% of its kinetic energy on Sb, 20% on Mn and 13% on K; and the lowest mode of the waves that double the cell, at Z, is 23 cm⁻¹, moving the atoms mostly perpendicular to c, with 60% of its kinetic energy on Sb, 27% on Mn and 13% on K. Under 40 cm⁻¹ the fit can be off by tens of cm⁻¹, and can hide a weak instability. A mode can be low because its atoms are heavy, so these shares needn't show which atom is held most loosely.", "A separate calculation of its harmonic spectrum, by frozen waves, found no imaginary mode at its own wavevectors."]}, "run_times": {"this_property": ["Drawing of randomly displaced supercells: 1 s on 4 vCPUs (AMD EPYC).", "r²SCAN+rVV10 single point, 112 runs (spin-polarised): from 9 s (18 atoms, 12 k-points) to 36 s (30 atoms, 3×3×3 k-mesh) on 16 vCPUs (AMD EPYC), summing to 27 min.", "PBEsol+U single point, 2 runs (6 atoms, spin-polarised): 6 s (75 k-points) and 10 s (192 k-points) on 4 vCPUs (AMD EPYC).", "PBEsol+U relaxation (6 atoms, 75 k-points, spin-polarised, 5 steps): 11 s on 4 vCPUs (AMD EPYC).", "PBEsol+U single point with band energies, 2 runs (6 atoms, 192 k-points, spin-polarised): 10 s (bands at 12 k-points) and 14 s (bands at 59 k-points) on 4 vCPUs (AMD EPYC).", "PBEsol+U DFPT permittivity and Born charges with their ground state (6 atoms, 128 k-points, further k-points of its own for the field's response, spin-polarised): 31 s on 16 vCPUs (AMD EPYC).", "phono3py and FourPhonon, phonon Boltzmann transport with three-phonon scattering and randomly sampled four-phonon processes, after a fit of force constants to given forces (6 atoms, 2,025 three-phonon q-points): 3.8 min on 16 vCPUs (AMD EPYC).", "Together these used 8.5 vCPU-hours."]}}